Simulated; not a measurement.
{"formula": "Mg2InN", "space_group": "R-3m", "property": "relaxed structure and formation energy", "method": {"name": "r²SCAN", "program": "dft", "known_error": "On compounds other than oxides and halides in our tests, it missed measured formation enthalpies by 0.06 eV per atom and volumes by 1.6% on average. Its competing phases and elements may have used one too. Put on one zero, their energies agreed within 0.13 meV per atom in nine of ten, but about one magnetic run in fifty ended in another state."}, "notes": ["A learned potential took the relaxation's first steps, and DFT finished it. No distortion of lower symmetry was looked for, except any that an order of spins or orbitals brings, so the crystal may be unstable against one.", "The hull is built from a list of measured and predicted phases of these elements, in the same method. Most of those were relaxed by a learned potential and then loosely by DFT, which in a few left the potential's cell as it was.", "The states at the Fermi level are averaged over about 0.1 eV.", "The formation energy is relative to hcp Mg, tetragonal In and N₂ molecules."], "values": {"formation_energy_eV_per_atom": -0.57, "energy_above_hull_meV_per_atom": 46, "cohesive_energy_eV_per_atom": 3.22, "band_gap_eV": 0.0, "states_at_fermi_level_per_eV_per_atom": 0.22, "unenhanced_sommerfeld_coefficient_mJ_per_K2_per_mol_of_atoms": 0.53, "density_g_per_cm3": 4.34, "volume_Å3_per_atom": 16.95, "magnetic_order": "none", "dimensions_of_bonding": 3, "is_polar": false, "nearest_neighbours_Å": {"Mg–N": 2.12, "In–In": 3.22}, "neighbours": {"Mg": "3 N at 2.12 Å, 9 Mg (3 at 2.76 and 6 at 3.22 Å) and 3 In at 3.33 Å", "In": "6 In at 3.22 Å and 6 Mg at 3.33 Å [cuboctahedron]", "N": "6 Mg at 2.12 Å [NMg₆ octahedron, angles 81 to 99°]"}, "lowest_mixture_of_other_formulas": [{"formula": "Mg3N2", "space_group": "Ia-3", "share_of_atoms": 0.625, "formation_energy_eV_per_atom": -0.922, "structure_is_from": "the Materials Project"}, {"formula": "Mg2In5", "space_group": "P4/mbm", "share_of_atoms": 0.25, "formation_energy_eV_per_atom": -0.096, "structure_is_by_analogy": true}, {"formula": "Mg3In4", "space_group": "Cmmm", "share_of_atoms": 0.125, "formation_energy_eV_per_atom": -0.123, "structure_is_by_analogy": true}], "energy_above_that_mixture_meV_per_atom": 46}, "structure": {"cell": {"a": 3.216, "c": 22.717}, "sites": [["Mg", "6c", 0, 0, 0.2117], ["In", "3a", 0, 0, 0], ["N", "3b", 0, 0, 0.5]], "relaxed_in": "r²SCAN", "before_relaxation": {"source": "a calculated one from the Alexandria database", "space_group": "R-3m", "cell": {"a": 3.255, "c": 22.689}, "sites": [["Mg", "6c", 0, 0, 0.2123], ["In", "3a", 0, 0, 0], ["N", "3b", 0, 0, 0.5]]}}, "notes_on_the_results": {"notes": ["Another structure of this formula, one built by analogy with a form of Ca₂InN, in space group Cmcm, lies 16 meV per atom above the crystal.", "No lower state came from starting with parallel or opposed spins. The first, coarse run had moments, which died in the relaxation.", "Its electrons could fill whole bands, but these overlap the next by at least 0.72 eV."]}, "run_times": {"relaxation_and_ground_state": ["The learned potential PET-MAD, first guess at the structure, which DFT may not use (4 atoms): 12 s on 4 vCPUs (Intel Xeon).", "r²SCAN single point, 6 runs: from 6 s (4 atoms, 144 k-points, spin-polarised) to 8 s (8 atoms, 289 k-points, spin-polarised, light settings) on 4 vCPUs (AMD EPYC), summing to 40 s.", "r²SCAN single point, 2 runs (8 atoms, 392 k-points, spin-polarised, light settings): 7 to 8 s each on 16 vCPUs (AMD EPYC).", "r²SCAN relaxation, 3 runs (4 atoms): from 8 s (3,267 k-points, 5 steps) to 9 s (722 k-points, spin-polarised, 7 steps) on 16 vCPUs (AMD EPYC), summing to 26 s.", "r²SCAN single point with band energies (4 atoms, 722 k-points, bands at 319 k-points): 10 s on 4 vCPUs (AMD EPYC).", "Together these used 15 vCPU-minutes."]}}